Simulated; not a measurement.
{"material": "amorphous Ge₄₀Si₈Se₅₂", "family": "selector and phase-change alloys", "design": {"base": "Se", "second": "Si", "second_percent": 8, "third": "Ge", "third_percent": 40, "fourth": null, "fourth_percent": 0}, "nominal_atomic_percent": {"Ge": 40.0, "Se": 52.0, "Si": 8.0}, "method": "One cell of this glass, which learned potentials quenched from the melt and DFT then relaxed. One cell's values scatter about the glass's. The melts were cooled under a load, which was chosen to bring six trial glasses near their measured densities. So fast a quench leaves more disorder than a real glass has, and the composition may really crystallise or unmix. VASP then calculated the cells in r²SCAN+rVV10 at one k-point, without spin. A cell counts as relaxed if no force is over 0.15 eV/Å. A learned potential proposes how the ions follow a strain or a field, and directions in which it slides are pinned. That can leave one cell's modulus a fifth too high. The moduli are Voigt's averages, an upper bound. Neighbours are counted within 0.4 Å of the sum of their covalent radii but not across four-membered rings, and their means are over the atoms. The mean bond length averages each kind of bond's median. The formation energy is from the elements' crystals and molecules, whose runs had their own cutoff and k-meshes, with no correction. The electrons' responses are plain r²SCAN's. The spectrum is of independent electrons on a finer mesh, with the empty bands raised by HSE06's shift. Tauc's line is fitted where α is 100,000 to 400,000 per cm. The index is at 1550 nm, from that spectrum alone. The index leaves out the defects' absorption, below the Tauc gap or under 0.25 eV in r²SCAN. A nearly gapless cell's index can be a fifth from the others'.", "check_against_measurements": {"summary": "Against measurements on chalcogenide films and glasses, this method's mean error, and its root-mean-square error in a change, were: density 3% low and 4% (32 cases, and 1 with no value); Young's modulus 14% low and 20% (32 cases); index 7% high and 11% (18 cases); dielectric constant κ 4% high and 24% (8 cases, and 2 with no value); Tauc gap 22% low and 29% (27 cases). Over amorphous materials of all sorts, they were 1% high and 2% for 50 bond lengths, and 1% high and 13% for 53 coordination numbers. Between like materials the Tauc gap did no better than predicting no change. There were too few cases to judge dielectric constant κ. No formation energy or thermal conductivity was compared.", "properties": {"density": {"bar": "met", "least_change_taken_as_resolved": "10%"}, "Young's modulus": {"bar": "missed, with an error in a change of 20%, against a bar of 13% and 44% for predicting no change", "least_change_taken_as_resolved": "22%"}, "refractive index": {"bar": "missed, with an error in a change of 11%, against a bar of 3.5% and 22% for predicting no change", "least_change_taken_as_resolved": "13%"}, "mean bond length": {"bar": "missed, with an error in a change of 2.7% among films, against a bar of 2% and 22% for predicting no change", "least_change_taken_as_resolved": "4%"}, "mean coordination number": {"bar": "missed, with an error in a change of 13% (15% among films), against a bar of 10% and 69% for predicting no change", "least_change_taken_as_resolved": "17%"}}, "failed": {"Tauc gap, between like materials": "an error in a change of 29%, against a bar of 9% and 24% for predicting no change"}}, "atoms_in_the_cell": {"Ge": 40, "Se": 52, "Si": 8}, "density_g_per_cm3": 4.504, "youngs_modulus_gpa": 34.137, "mean_coordination": 2.94, "mean_bond_length_angstrom": 2.424, "formation_energy_ev_per_atom": -0.175, "bulk_modulus_gpa": 21.65, "shear_modulus_gpa": 13.796, "failures": [], "structure_from_the_learned_potential": {"cubic_cell_side_angstrom": 13.861, "positions_angstrom": {"Ge": [[10.908, 10.064, 1.647], [8.544, 2.495, 4.563], [6.683, 9.014, 0.424], [12.287, 11.639, 7.437], [10.502, 1.248, 5.628], [7.039, 12.816, 1.609], [8.353, 2.577, 1.963], [2.764, 11.412, 5.026], [12.206, 13.384, 9.186], [4.301, 5.816, 5.065], [3.993, 10.209, 6.886], [6.271, 11.108, 6.911], [10.902, 1.64, 9.396], [7.198, 7.002, 11.489], [8.615, 4.723, 0.651], [7.58, 5.897, 3.882], [6.833, 10.364, 9.22], [8.817, 0.377, 8.732], [2.341, 4.904, 6.423], [2.4, 6.414, 8.371], [13.165, 5.583, 2.446], [4.281, 7.918, 7.901], [6.585, 5.666, 13.446], [5.41, 10.63, 12.747], [5.641, 8.325, 9.951], [0.647, 11.005, 3.586], [10.341, 10.218, 6.545], [6.843, 12.853, 5.06], [10.661, 1.933, 12.007], [6.617, 8.207, 4.198], [13.473, 5.772, 13.746], [2.986, 13.519, 8.355], [10.201, 4.417, 12.534], [9.212, 12.216, 10.18], [3.684, 0.498, 2.296], [13.496, 12.488, 5.44], [0.507, 3.373, 13.669], [13.813, 2.375, 7.246], [12.277, 7.838, 4.569], [6.331, 0.656, 8.123]], "Se": [[0.77, 13.419, 9.814], [8.74, 12.457, 13.647], [4.24, 8.078, 4.197], [1.883, 13.403, 6.114], [11.712, 6.21, 12.175], [9.514, 13.176, 6.621], [8.769, 4.679, 5.578], [11.316, 12.41, 11.24], [0.72, 8.352, 5.529], [13.847, 10.31, 8.667], [13.847, 1.257, 12.673], [8.661, 5.137, 10.621], [1.422, 13.05, 1.989], [5.675, 6.197, 7.001], [9.236, 9.995, 9.311], [4.087, 9.007, 11.599], [11.317, 7.864, 7.055], [1.372, 7.09, 12.785], [8.491, 8.59, 12.731], [6.153, 3.148, 8.978], [8.158, 1.509, 11.775], [2.784, 9.562, 1.422], [0.211, 6.848, 9.101], [5.436, 3.828, 12.501], [13.603, 2.893, 2.091], [4.63, 12.378, 3.787], [0.045, 3.396, 9.619], [12.448, 0.595, 4.449], [1.802, 5.778, 2.718], [11.205, 2.879, 7.328], [6.501, 1.429, 5.697], [3.291, 1.715, 10.937], [8.985, 13.012, 3.248], [7.626, 9.256, 6.093], [6.711, 11.957, 11.06], [10.48, 1.721, 1.187], [2.83, 3.057, 0.404], [11.492, 10.194, 4.182], [12.992, 8.47, 1.478], [12.103, 12.215, 1.179], [2.944, 2.245, 3.983], [3.184, 2.798, 7.281], [3.457, 11.227, 8.986], [5.629, 4.515, 3.511], [0.147, 4.406, 5.81], [7.462, 9.738, 2.55], [0.75, 10.842, 12.771], [3.379, 5.343, 10.277], [9.22, 6.394, 2.187], [4.094, 12.559, 13.379], [6.451, 1.397, 1.326], [5.295, 7.108, 0.898]], "Si": [[1.943, 3.532, 2.444], [13.51, 8.396, 7.533], [0.933, 8.935, 0.17], [7.146, 3.367, 11.079], [3.82, 3.322, 9.393], [10.147, 13.3, 1.311], [0.969, 1.666, 10.673], [2.263, 11.568, 0.458]]}}, "structure_relaxed_by_dft": {"cubic_cell_side_angstrom": 13.869, "positions_angstrom": {"Ge": [[10.806, 10.005, 1.928], [8.659, 2.479, 4.543], [6.393, 9.008, 0.35], [12.375, 11.669, 7.508], [10.563, 1.186, 5.652], [6.673, 12.742, 1.544], [8.344, 2.449, 1.96], [2.976, 11.416, 4.789], [12.297, 13.499, 9.147], [4.304, 5.736, 5.031], [4.199, 10.229, 6.726], [6.501, 11.067, 6.993], [11.009, 1.724, 9.42], [7.11, 6.968, 11.512], [8.545, 4.641, 0.676], [7.527, 5.88, 3.838], [6.989, 10.367, 9.345], [8.867, 0.403, 9.125], [2.366, 4.91, 6.411], [2.532, 6.486, 8.301], [13.065, 5.628, 2.456], [4.436, 7.952, 7.777], [6.53, 5.613, 13.462], [5.178, 10.606, 12.612], [5.702, 8.32, 9.893], [0.735, 11.014, 3.48], [10.322, 10.289, 6.913], [7.349, 12.811, 5.291], [10.739, 1.946, 12.046], [6.556, 8.183, 4.216], [13.354, 5.74, 13.755], [3.208, 13.441, 8.245], [10.127, 4.411, 12.558], [9.456, 12.369, 10.812], [3.648, 0.59, 2.197], [13.553, 12.378, 5.414], [0.414, 3.359, 13.606], [13.853, 2.436, 7.263], [12.192, 7.93, 4.806], [6.441, 0.622, 8.164]], "Se": [[0.894, 13.56, 9.56], [8.698, 12.344, 13.269], [4.172, 7.979, 4.179], [2.041, 13.319, 5.999], [11.576, 6.265, 12.242], [9.558, 13.153, 6.738], [8.82, 4.682, 5.493], [11.782, 12.506, 11.277], [0.675, 8.491, 5.674], [13.777, 10.333, 8.916], [0.055, 1.183, 12.616], [8.667, 5.135, 10.618], [1.378, 13.076, 1.989], [5.762, 6.133, 6.912], [9.372, 10.191, 9.728], [3.999, 8.882, 11.46], [11.328, 7.932, 7.301], [1.255, 7.081, 12.841], [8.271, 8.643, 12.736], [6.183, 3.124, 8.933], [8.193, 1.54, 11.717], [2.767, 9.564, 1.442], [0.403, 6.93, 9.189], [5.42, 3.781, 12.46], [13.555, 2.912, 2.063], [4.8, 12.754, 3.725], [0.121, 3.479, 9.651], [12.518, 0.526, 4.496], [1.671, 5.862, 2.831], [11.193, 2.909, 7.3], [6.711, 1.362, 5.736], [3.344, 1.742, 10.926], [8.81, 12.833, 2.902], [7.854, 9.289, 5.934], [6.323, 11.982, 10.976], [10.478, 1.573, 1.08], [2.754, 3.338, 0.333], [11.411, 10.311, 4.425], [12.965, 8.456, 1.661], [12.042, 12.066, 1.204], [2.912, 2.313, 3.89], [3.169, 2.792, 7.267], [3.378, 11.102, 8.788], [5.61, 4.436, 3.467], [0.137, 4.485, 5.85], [7.155, 9.744, 2.468], [0.65, 10.768, 12.838], [3.476, 5.391, 10.215], [9.203, 6.349, 2.167], [3.907, 12.554, 13.272], [6.33, 1.385, 1.347], [5.12, 7.022, 0.827]], "Si": [[1.864, 3.637, 2.404], [13.543, 8.475, 7.702], [0.853, 8.891, 0.267], [7.131, 3.391, 11.029], [3.85, 3.338, 9.368], [10.104, 13.159, 1.029], [1.038, 1.694, 10.621], [2.18, 11.554, 0.469]]}}, "run_times": ["melt and quench on a learned NEP in LAMMPS, and an anneal on PET-MAD-S 1.6, 6 runs (100 atoms): 733 to 1,246 s each on 4 vCPUs (AMD EPYC, Intel Xeon).", "r²SCAN+rVV10 relaxation in VASP, 6 runs (100 atoms): 449 to 1,359 s each on 16 vCPUs (AMD EPYC, Intel Xeon).", "r²SCAN response to a field in VASP, 3 runs (100 atoms): 1,723 to 2,166 s each on 16 vCPUs (AMD EPYC).", "r²SCAN+rVV10 force constants in VASP, 3 runs (100 atoms): 600 to 848 s each on 16 vCPUs (AMD EPYC, Intel Xeon).", "r²SCAN+rVV10 elastic constants in VASP, 6 runs (100 atoms): 704 to 3,212 s each on 16 vCPUs (AMD EPYC, Intel Xeon).", "HSE06 levels in VASP, 4 runs (100 atoms): 108 to 271 s each on 16 vCPUs (AMD EPYC, Intel Xeon).", "r²SCAN optical spectrum in VASP, 4 runs (100 atoms): 506 to 848 s each on 16 vCPUs (AMD EPYC).", "r²SCAN response to a field in VASP, with no result: 85 s on 16 vCPUs (AMD EPYC)."]}